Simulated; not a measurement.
{"formula": "SiSe2", "space_group": "P2_1/c", "property": "point defect", "of": {"defect": "F on Se's site", "site": ["Se", "4e", 0.281, 0.0347, 0.6219]}, "method": {"name": "HSE06 supercell at one k-point, with the atoms held where r²SCAN+rVV10 left them after a search in PBEsol, and corrected for its size", "program": "VASP 6.6.1, with our DFT code for the band gap and the permittivities, and pydefect 0.10.1 for the correction"}, "notes": ["Only the nearest neighbours are listed, so longer bonds may be left out.", "The remaining notes are on the crystal's structure and ground state.", "A crystal with this formula and space group has been made, but this one began from another, predicted structure, and needn't have the same arrangement of atoms.", "The gap in r²SCAN+rVV10 is typically 20 to 30% too narrow, by our tests."], "caution": "Some of these results are doubtful; see the notes after them.", "values": {"host_band_gap_eV": 3.09, "stable_charges": [1, -1], "transition_levels": [{"charges": "+1/-1", "above_valence_band_eV": 1.98, "below_conduction_band_eV": 1.11}]}, "structure": {"cell": {"a": 6.877, "b": 16.45, "c": 11.982, "beta": 90.69}, "sites": [["Si", "4e", 0.1616, 0.1543, 0.2789], ["Si", "4e", 0.1658, 0.5034, 0.2927], ["Si", "4e", 0.3355, 0.1507, 0.7227], ["Si", "4e", 0.336, 0.693, 0.2247], ["Se", "4e", 0.0888, 0.6707, 0.0996], ["Se", "4e", 0.1617, 0.0274, 0.2011], ["Se", "4e", 0.161, 0.2467, 0.1384], ["Se", "4e", 0.2236, 0.1119, 0.8938], ["Se", "4e", 0.281, 0.0347, 0.6219], ["Se", "4e", 0.3324, 0.6092, 0.3757], ["Se", "4e", 0.3379, 0.676, 0.7879], ["Se", "4e", 0.4177, 0.171, 0.3986]], "relaxed_in": "r²SCAN+rVV10", "starting_structure": "a guess, made by putting other elements into another crystal's structure, and relaxing or resizing it with learned potentials"}, "ground_state": {"method": "r²SCAN+rVV10", "program": "our DFT code", "energy_above_hull_meV_per_atom": 0, "magnetic_order": "none"}, "notes_on_the_results": {"notes": ["Charges from +1 to −1 were calculated, in a supercell of 96 atoms whose images lie 13.7 Å apart. There, at one mean-value k-point, away from Γ, VASP relaxed 13 defect structures with PBEsol, and then, with r²SCAN+rVV10, the best at each charge that the defect held. A relaxation stops, often at its first step in the second functional, once it is predicted to gain under 4 meV more in the first or 8 meV in the second, and that gain is counted. One that runs out of steps may have up to 50 meV left. The size correction (after Kumagai and Oba) uses a static permittivity of 4.4 to 8.0 by axis. Of three sites it is on the one that is lowest at a charge of +1, by 0.50 and 0.70 eV in PBEsol. Its other charges were started only there, and on another site its levels may differ. Of the eight sites that Se has, only three were calculated.", "VASP then ran HSE06 on three of the defect's structures and on the perfect cell, with the atoms held. Those are the states that were stable in r²SCAN or might become so, and the hybrid hasn't tested any other charge. The valence-band top is the perfect cell's highest level, moved by r²SCAN's step from its k-point to the true top, and the gap of 3.1 eV is HSE06's by our DFT code.", "As the Fermi level rises through the gap, the defect's charge goes from +1 to −1. (+1/−1) lies 1.98 eV above the valence-band top and 1.11 eV below the conduction-band bottom. It takes more than one electron at once (negative U), and there the charge 0 lies 0.23 eV higher.", "Counting from the valence-band top, the study from r²SCAN+rVV10's energies, in the same gap, has (+1/−1) at 1.85 eV.", "At a charge of +1, it has 1 Si at 1.62 Å, where Se had 2 Si at 2.29 Å (of which 1 Si is now 2.98 Å away), and lies 0.7 Å off the site, and one Si atom has moved 1.0 Å away from the defect's site. At a charge of −1, it has 1 Si at 1.63 Å, where Se had 2 Si at 2.29 Å (of which 1 Si is now 3.36 Å away), and lies 1.0 Å off the site, and one Si atom has moved 1.0 Å towards the defect's site.", "HSE06 often makes so wide a gap too narrow, by a few tenths of an eV or, in the widest, by over 2 eV, so levels may lie further from one edge or both than is given, and one just inside the true gap may be missed."], "on_the_method": {"known_error": "Twenty donors' levels were 0.13 eV from measured ones on average, but the eight deeper than 0.1 eV were 0.3 off and the worst 1.2."}}, "run_times": {"this_property": ["Our DFT code, r²SCAN single point, 2 runs (48 atoms): 16 s (8 k-points) and 29 s (36 k-points) on 16 vCPUs (AMD EPYC).", "Our DFT code, r²SCAN single point with band energies, 3 runs (48 atoms): from 18 s (20 k-points, bands at 4 k-points) to 36 s (8 k-points, bands at 28 k-points) on 16 vCPUs (AMD EPYC), summing to 75 s.", "Our DFT code, HSE06 single point with band energies (48 atoms, 4 k-points, bands at 1 k-point): 6.7 min on 32 vCPUs (Intel Xeon).", "Our DFT code, r²SCAN DFPT Γ-point phonons, permittivity and Born charges with their ground state (48 atoms, 12 k-points, 24-point k-mesh for the density and further k-points of its own for the field's response): 7.5 min on 16 vCPUs (AMD EPYC).", "pydefect, finite-size charge corrections, 14 runs: 2 to 3 s each on 4 vCPUs, summing to 29 s.", "Its runs, timed or not, include those on the perfect crystal, and the semilocal search for the defect's structures."]}}